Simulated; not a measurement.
{"formula": "IrPS", "space_group": "P2_13", "property": "Mössbauer parameters", "of": {"nucleus": "193Ir"}, "method": {"name": "r²SCAN", "program": "dft", "known_error": "These runs use's own PAW data, which differ from the ground state's."}, "notes": ["Spin–orbit coupling is left out, which can move the gradients at and beside Ir. In our tests it moved some heavy elements' by next to nothing, and Bi's in Bi₂Se₃ by over half.", "The remaining notes are on the crystal's structure and ground state.", "The gap in r²SCAN is typically 20 to 30% too narrow, by our tests."], "values": {"sites": {"Ir": {"isomer_shift_mm_per_s": 0.01, "quadrupole_splitting_mm_per_s": -0.86, "Vzz_1e21_V_per_m2": -5.56, "asymmetry": 0, "Vzz_axis": "along ⟨111⟩"}}}, "structure": {"cell": {"a": 5.667}, "sites": [["Ir", "4a", 0.2562, 0.2562, 0.2562], ["P", "4a", 0.8616, 0.8616, 0.8616], ["S", "4a", 0.64, 0.64, 0.64]], "relaxed_in": "r²SCAN", "starting_structure": "a calculated one from the Materials Project"}, "ground_state": {"method": "r²SCAN", "program": "dft", "energy_above_hull_meV_per_atom": 14, "magnetic_order": "none"}, "notes_on_the_results": {"notes": ["The parameters are for atoms at rest. Velocities are for the γ ray of 73 keV. The splitting has the sign of eQVzz, for the ground level's tabulated quadrupole moment Q of +751 mb (Stone, IAEA, INDC(NDS)-0833, 2021).", "By Löwdin's projections in the DFT code, Ir's d orbitals hold 7.96 electrons, and dxy + dx²−y² − (dxz + dyz)/2 − dz² is −0.11, with z along the axis of Vzz. These counts move charge from anions to cations, so they compare only between sites with like neighbours, and to about 0.03 electron. A positive imbalance makes Vzz more positive, but uneven p orbitals, which aren't counted, often outweigh it.", "The isomer shift is against Ir metal, from the density at the nucleus by a straight line that is fitted to the measured shifts of 7 sites. So few sites make the known error itself unsure, and five of them are complex ions, which we calculated in salts of our own choice.", "The remaining notes are on the crystal's structure and ground state.", "The crystal lies 14 meV per atom above another structure of this formula, one built by analogy with a form of IrSbS, in space group Pca2_1."]}, "run_times": {"this_property": ["r²SCAN single point with electric field gradients (12 atoms, 250 k-points): 18 s on 4 vCPUs (Intel Xeon).", "r²SCAN single point (12 atoms, 250 k-points): 11 s on 4 vCPUs (AMD EPYC).", "Together these used 1.9 vCPU-minutes."]}}